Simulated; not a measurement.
{"formula": "Sc8Co2Ru", "space_group": "C2/m", "property": "a calculation that gave no result", "of": {"calculation": "a Mössbauer calculation", "settings": {"element": "Ru"}}, "method": {"name": "a Mössbauer calculation, for the crystal as relaxed in r²SCAN", "program": "dft"}, "notes": ["The remaining notes are on the crystal's structure and ground state.", "r²SCAN puts the magnetic metals Cr, Fe and Co too low in energy beside many of their compounds, so one that has been made can seem unstable, most of all where that element is among its competing phases."], "caution": "The crystal's structure or ground state is in some doubt; see the notes after the results.", "structure": {"cell": {"a": 7.767, "b": 11.375, "c": 5.225, "beta": 107.35}, "sites": [["Sc", "4g", 0, 0.2198, 0], ["Sc", "4i", 0.3613, 0, 0.1878], ["Sc", "8j", 0.1975, 0.1305, 0.5944], ["Co", "4h", 0, 0.3137, 0.5], ["Ru", "2a", 0, 0, 0]], "relaxed_in": "r²SCAN", "starting_structure": "a calculated one from the Alexandria database"}, "ground_state": {"method": "r²SCAN", "program": "dft", "energy_above_hull_meV_per_atom": 116, "magnetic_order": "antiferromagnetic", "kind_of_order_is_decided_in_this_method": false}, "notes_on_the_results": {"notes": ["The electrons settled in another state when they were calculated again.", "The remaining notes are on the crystal's structure and ground state.", "Another structure of this formula, one from Alexandria in space group C2/m too but with its atoms arranged differently, lies 77 meV per atom below the crystal.", "The magnetic order is undecided, since the lowest states are too close to rank with confidence. DFT often gives a metal weak moments that the real one lacks, so this one's may not be real."]}, "run_times": {"this_calculation": ["r²SCAN single point with electric field gradients, 3 runs (11 atoms, spin-polarised): from 3.6 min (441 k-points) to 11 min (840 k-points) on 16 vCPUs (Intel Xeon), summing to 19 min."]}}